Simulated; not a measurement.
{"formula": "Cs2HPO4·2H2O", "space_group": "P2_1/c", "property": "lattice thermal conductivity", "of": {"temperature_K": 300}, "method": {"name": "the phonons' Boltzmann equation with three-phonon, four-phonon and isotope scattering, and wave-like tunnelling between branches, on forces from r²SCAN", "program": "The DFT code, phono3py 4.13 and FourPhonon 1.3, with our own scripts for the force constants", "known_error": "In our tests near 300 K, some in PBEsol, crystals that were too anharmonic for this method or had imaginary modes came out at 0.3 to 4 times the measured value."}, "notes": ["An element's sites are numbered in the order in which the structure lists them.", "Wavevectors q are in the reciprocal axes of the conventional cell.", "The remaining notes are on the crystal's structure and ground state.", "The gap in r²SCAN is typically 20 to 30% too narrow, by our tests."], "caution": "Some of these results are doubtful; see the notes after them.", "structure": {"cell": {"a": 7.55, "b": 14.189, "c": 8.009, "beta": 117.29}, "sites": [["Cs", "4e", 0.241, 0.2318, 0.2452], ["Cs", "4e", 0.2488, 0.5813, 0.7546], ["H", "4e", 0.138, 0.0789, 0.4554], ["H", "4e", 0.1935, 0.0213, 0.8795], ["H", "4e", 0.2728, 0.7352, 0.4812], ["H", "4e", 0.3105, 0.0241, 0.6228], ["H", "4e", 0.3638, 0.0764, 0.049], ["P", "4e", 0.2472, 0.6439, 0.2396], ["O", "4e", 0.0871, 0.5842, 0.2557], ["O", "4e", 0.1557, 0.7143, 0.0769], ["O", "4e", 0.2228, 0.0792, 0.9554], ["O", "4e", 0.2792, 0.0828, 0.5493], ["O", "4e", 0.3596, 0.7041, 0.4314], ["O", "4e", 0.4129, 0.5849, 0.2329]], "relaxed_in": "r²SCAN", "starting_structure": "a measured one from the Crystallography Open Database"}, "values": {"conductivity_W_per_m_K": null}, "ground_state": {"method": "r²SCAN", "program": "dft", "energy_above_hull_meV_per_atom": 0, "magnetic_order": "none"}, "notes_on_the_results": {"notes": ["The conductivity isn't settled, since the calculation gives its phonons a mean width of 17.9% of their frequencies, counting none as over 100%, which is too wide for the method, whose limit is 8%. That width may be the method's error, since the crystal has stiff bonds, with phonons up to 3437 cm⁻¹, and where such bonds swing, as in a molecular ion, this method can overstate four-phonon scattering. Without four-phonon scattering, whose calculated rates are unsure once they are so high, the mean width would be 5.9%. The fitted force constants give no imaginary phonon.", "The solution itself came to 1.00 W/(m K), as a mean over directions. That and the figures below may be far off, and count as no values. In our tests, crystals that were too anharmonic mostly came out at 0.4 to 0.9 times their measured conductivities, but CuI at 4 times. The force constants were fitted to the forces in 70 randomly displaced supercells, with Born charges found by perturbation theory with r²SCAN.", "By direction, the solution came to 0.96 W/(m K) along a, 0.96 along b and 0.87 along c, and its principal values are 0.79, 0.96 and 1.24. The lowest lies 25° from c.", "The heat capacity is 1.74 MJ/(m³ K). In displacements as large as classical thermal motion's, the cubic forces are 18% of the harmonic ones. The strongest bonds set that figure, which says little of a loosely held atom. Over all the modes, most of which carry little heat, the phonons' widths are on average 17.9% of their frequencies, and would be 5.9% without four-phonon scattering. Four-phonon collisions make 31% of the scattering of those that carry the heat.", "Half of the heat is carried by phonons below 29 cm⁻¹, and nine tenths below 110, in a spectrum that reaches 3437 and whose widest gap runs from 1678 to 2776. Half is carried by free paths of over 5.6 nm, in modes that hold 0.67% of the heat capacity. Half is carried by phonons that are faster than 1.6 km/s, and half by those that live longer than 3.1 ps. These medians follow whichever modes still carry the heat, so more scattering can raise them.", "By frequency, in steps of 50 cm⁻¹ from zero, the shares of the heat are 79, 10, 2, 1, 2, 0, 0 and 0%, with 5% above 400. By branch, counted from the lowest at each wavevector, the first 6 carry 25, 25, 10, 6, 7 and 1%, and the other 162 together 27%.", "These are the 8 modes with the largest shares of the heat on this mesh of 75 wavevectors, each with its number of equivalent wavevectors, its frequency, speed and lifetime, and their joint share: branch 2 at q = (1/5, 1/3, −1/5), ×4, 21 cm⁻¹, 2.5 km/s, 4.8 ps, 6.0%; branch 3 at q = (0, 0, 1/5), ×2, 30 cm⁻¹, 2.9 km/s, 5.3 ps, 5.1%; branch 1 at q = (1/5, 0, −1/5), ×2, 18 cm⁻¹, 2.6 km/s, 5.3 ps, 4.2%; branch 5 at q = (1/5, 0, 0), ×2, 39 cm⁻¹, 3.3 km/s, 2.6 ps, 3.4%; branch 2 at q = (0, 1/3, 0), ×2, 16 cm⁻¹, 2.0 km/s, 7.7 ps, 3.2%; branch 2 at q = (1/5, 0, 0), ×2, 14 cm⁻¹, 1.4 km/s, 13 ps, 3.2%; branch 1 at q = (1/5, 1/3, −1/5), ×4, 18 cm⁻¹, 1.4 km/s, 7.0 ps, 2.7%; branch 1 at q = (0, 0, 1/5), ×2, 19 cm⁻¹, 2.0 km/s, 5.6 ps, 2.5%. The modes nearest Γ also stand for the longer waves that the mesh misses, so their shares, and those of the lowest frequencies, depend on the mesh. The four-phonon rates are sampled at random, so the lifetime and share of a mode that is scattered mostly that way can be far off.", "It would be 15% higher without four-phonon scattering, the same with one isotope of each element, and the same by relaxation times, which treat every collision as resisting the flow. Tunnelling between modes gives 76% of it, or 0.76 W/(m K), which is left out of the shares of the heat above. Our own correction for the longest sound waves, which phono3py's mesh samples poorly, gives 5% of the conductivity. In grains of 100 nm, whose walls scatter every phonon, it is 0.98 W/(m K), or 98% as much. That includes 0.76 W/(m K) of tunnelling, which was calculated again with the walls' scattering added to the modes' widths. Of the heat in those grains, tunnelling aside, half is carried below 29 cm⁻¹ and nine tenths below 131, and the lowest three branches carry 58%. With tunnelling, the conductivity within such a grain is 0.93 W/(m K) along a, 0.94 along b and 0.86 along c. Tunnelling isn't calculated again for the mean values without four-phonon scattering and with one isotope of each element, but is held at 0.76 W/(m K).", "By the fitted force constants, the lowest optical mode at Γ is 21 cm⁻¹, moving the atoms mostly along a, with 64% of its kinetic energy on Cs (35% on Cs1 and 30% on Cs2) and 26% on O; and the lowest mode of the waves that double the cell, at q = (0, 1/2, 0), is 14 cm⁻¹, moving the atoms mostly along a, with 67% of its kinetic energy on Cs (34% on Cs1 and 33% on Cs2) and 24% on O. Under 40 cm⁻¹ the fit can be off by tens of cm⁻¹, and can hide a weak instability. A mode can be low because its atoms are heavy, so these shares needn't show which atom is held most loosely.", "At 300 K its phonons are strongly damped. Heat then also shifts their frequencies, which is left out, and can change the value by a third or more. The widths and the four-phonon share may be too high, and the conductivity too low, since the crystal has stiff bonds, with phonons up to 3437 cm⁻¹, and where such bonds swing, as in a molecular ion, this method can overstate four-phonon scattering. Hydrogen's zero-point motion is large, and its effect on the force constants is left out. In our test, r²SCAN gave LiH 1.5 times its measured conductivity, and NaH 3 times a pressed pellet's.", "A separate calculation of its harmonic spectrum, by frozen waves, found no imaginary mode at its own wavevectors."]}, "run_times": {"this_property": ["Drawing of randomly displaced supercells: 10 s on 4 vCPUs (Intel Xeon).", "r²SCAN single point, 74 runs: from 12 s (168 atoms, 2 k-points) to 87 s (280 atoms, 4 k-points) on 16 vCPUs (Intel Xeon), summing to 40 min.", "r²SCAN DFPT permittivity and Born charges with their ground state (56 atoms, 18 k-points, further k-points of its own for the field's response): 79 s on 16 vCPUs (Intel Xeon).", "phono3py and FourPhonon, phonon Boltzmann transport with three-phonon scattering and randomly sampled four-phonon processes, after a fit of force constants to given forces (56 atoms, 75 three-phonon q-points): 25 min on 32 vCPUs (AMD EPYC).", "Together these used 24 vCPU-hours."]}}